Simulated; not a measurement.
{"formula": "Ca3PbS4", "space_group": "Pmmm", "property": "electric field gradients and quadrupole couplings", "method": {"name": "r²SCAN", "program": "dft", "known_error": "In our tests on 74 crystals, 83 quadrupole couplings of various elements lay typically 10% from the measured ones, and within 25% four times in five, though small ones can be far off."}, "notes": ["The gradients are for atoms at rest. Vzz is the tensor's principal value of largest size. A coupling is the size of eQVzz/h, for the isotope's tabulated quadrupole moment Q (Stone, IAEA, INDC(NDS)-0833, 2021). A site's number counts its element's sites in the structure's order.", "Spin–orbit coupling is left out, which can move the gradients at and beside Pb. In our tests it moved some heavy elements' by next to nothing, and Bi's in Bi₂Se₃ by over half.", "We haven't compared a gradient at Pb with measurement, so the known error doesn't cover it.", "The remaining notes are on the crystal's structure and ground state.", "The gap in r²SCAN is typically 20 to 30% too narrow, by our tests.", "With spin–orbit coupling a gap in r²SCAN is usually too narrow, so it needn't be nearer the real one than the gap without."], "caution": "Some of these results are doubtful; see the notes after them.", "structure": {"cell": {"a": 4.074, "b": 5.782, "c": 8.195}, "sites": [["Ca", "1a", 0, 0, 0], ["Ca", "2t", 0.5, 0.5, 0.2471], ["Pb", "1c", 0, 0, 0.5], ["S", "1e", 0, 0.5, 0], ["S", "1g", 0, 0.5, 0.5], ["S", "2s", 0.5, 0, 0.238]], "relaxed_in": "r²SCAN", "starting_structure": "a calculated one, made by putting other elements into a structure from the Materials Project or the Crystallography Open Database and relaxing it with the learned potential PET-OMat"}, "values": {"sites": {"Ca1": {"Vzz_1e21_V_per_m2": 0.65, "asymmetry": 0.7, "isotope": "43Ca", "quadrupole_coupling_size_MHz": 0.637, "highest_NQR_line_MHz": 0.129}, "Ca2": {"Vzz_1e21_V_per_m2": 0.062, "asymmetry": 0.94, "isotope": "43Ca", "quadrupole_coupling_size_MHz": 0.061, "highest_NQR_line_MHz": 0.012}, "Pb": {"Vzz_1e21_V_per_m2": -10.0, "asymmetry": 0.05}, "S1": {"Vzz_1e21_V_per_m2": 0.33, "asymmetry": 0.54, "Vzz_axis": "along c", "isotope": "33S", "quadrupole_coupling_size_MHz": 0.552, "highest_NQR_line_MHz": 0.289}, "S2": {"Vzz_1e21_V_per_m2": 4.6, "asymmetry": 0.02, "Vzz_axis": "along b (towards a neighbouring Pb)", "isotope": "33S", "quadrupole_coupling_size_MHz": 7.72, "highest_NQR_line_MHz": 3.86}, "S3": {"Vzz_1e21_V_per_m2": -1.73, "asymmetry": 0.49, "Vzz_axis": "along b (towards a neighbouring Ca)", "isotope": "33S", "quadrupole_coupling_size_MHz": 2.91, "highest_NQR_line_MHz": 1.51}}}, "ground_state": {"method": "r²SCAN", "program": "dft", "energy_above_hull_meV_per_atom": 17, "magnetic_order": "none"}, "notes_on_the_results": {"notes": ["By Löwdin's projections, S1's p orbital along the axis of Vzz holds 1.66 electrons, and the two across it 1.67 each on average; S2's p orbital along the axis of Vzz holds 1.51 electrons, and the two across it 1.69 each on average; S3's p orbital along the axis of Vzz holds 1.69 electrons, and the two across it 1.60 each on average. These counts move charge from anions to cations, so they compare only between sites with like neighbours, and to about 0.03 electron. In our tests an imbalance of under 0.2 electron followed the gradient poorly.", "Where the asymmetry is near 1, Vzz's sign and axis say little."]}, "run_times": {"this_property": ["r²SCAN single point with electric field gradients (8 atoms, 210 k-points): 8 s on 4 vCPUs (Intel Xeon).", "r²SCAN single point (8 atoms, 210 k-points): 13 s on 4 vCPUs (Intel Xeon).", "Together these used 84 vCPU-seconds."]}}